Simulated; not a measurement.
{"formula": "MgIn2TiO6", "space_group": "R3", "property": "surface energy and band edges", "of": {"face": "(0 1 -1 2)", "terminations": ["2 O, with MgTi at 0.31 Å beneath it as cut", "O, with O at 0.13 Å and 2 In at 0.41 Å beneath it as cut"]}, "method": {"name": "r²SCAN on a slab", "program": "dft"}, "notes": ["The cut breaks 6.7 In–O (2.09 to 2.15 Å), 3.4 Mg–O (2.02 Å) and 3.4 Ti–O (1.90 Å) bonds per nm², for the two new faces together.", "The slab's two sides differ, so its energy and stress are their means, and any pair of numbers is in the order of the terminations.", "The slab is bare and stoichiometric. A learned potential (PET-OMat) chose its cut.", "The remaining notes are on the crystal's structure and ground state.", "In a wide-gap oxide of Ti, V, Nb, Ta, Mo or W, the gap in r²SCAN is typically 0 to 15% below the measured edge of absorption, by our tests."], "caution": "Some of these results are doubtful; see the notes after them.", "structure": {"cell": {"a": 5.292, "c": 14.084}, "sites": [["Mg", "3a", 0, 0, 0], ["In", "3a", 0, 0, 0.2188], ["In", "3a", 0, 0, 0.7144], ["Ti", "3a", 0, 0, 0.502], ["O", "9b", 0.0045, 0.3776, 0.772], ["O", "9b", 0.0237, 0.7215, 0.6011]], "relaxed_in": "r²SCAN", "starting_structure": "a calculated one from the Alexandria database", "slab": {"atoms": 50, "thickness_A": 19.2, "surface_cell": {"a": 5.29, "b": 5.6, "gamma": 90.0}}}, "values": {"mean_surface_energy_J_per_m2": null, "ionisation_energy_eV": null, "electron_affinity_eV": null}, "ground_state": {"method": "r²SCAN", "program": "dft", "energy_above_hull_meV_per_atom": 54, "magnetic_order": "none"}, "notes_on_the_results": {"notes": ["As cut, the slab has an electric field inside, from a polar cut or from charge that passes between its sides, and it wasn't relaxed. Another termination of this face needn't have one. Such a field tilts a slab's levels, and makes its energy depend on its thickness. So its figures are unreliable, and none is given as a value."], "on_the_method": {"known_error": "None applies, since it gives no value."}}, "run_times": {"this_property": ["The learned potential PET-OMat, first guess at the structure, which DFT may not use (10 atoms): 11 s on 4 vCPUs (AMD EPYC).", "The learned potential PET-OMat, screening and relaxations of candidate slabs, 6 runs (at most 128 atoms): from 59 s (1 face) to 11 min (14 faces) on 16 vCPUs (AMD EPYC), summing to 19 min.", "r²SCAN single point, 20 runs: from 14 s (20 atoms, 72 k-points) to 6.2 min (90 atoms, 55 k-points, cell with vacuum) on 16 vCPUs, summing to 34 min.", "r²SCAN single point, 7 runs: from 12 s (10 atoms, 108 k-points) to 57 s (40 atoms, 6 k-points, cell with vacuum) on 4 vCPUs (Intel Xeon), summing to 2.2 min.", "r²SCAN relaxation in a fixed cell, 2 runs (9 k-points, cell with vacuum): 37 s (40 atoms, 6 steps) and 1.8 min (60 atoms, 7 steps) on 16 vCPUs (Intel Xeon).", "r²SCAN single point with band energies (60 atoms, 12 k-points, bands at 29 k-points, cell with vacuum): 1.9 min on 16 vCPUs (Intel Xeon).", "r²SCAN single point with band energies (10 atoms, 4×4×4 k-mesh, bands at 1 k-point): 6 s on 4 vCPUs (Intel Xeon).", "HSE06 single point with band energies (10 atoms, 4×4×4 k-mesh, bands at 2 k-points): 17 s on 16 vCPUs (AMD EPYC).", "HSE06 single point (40 atoms, 6 k-points, cell with vacuum): 73 s on 16 vCPUs (Intel Xeon).", "Together these used 16 vCPU-hours.", "These runs were for 7 cuts of its faces together."]}}